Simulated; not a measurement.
{"material": "amorphous Si₁₇Te₇₀Se₁₃", "nominal_atomic_percent": {"Se": 13.0, "Si": 17.0, "Te": 70.0}, "how_its_cells_were_made": "A learned potential (a NEP) cooled 6 melts of about 100 atoms (starting temperature 1200 K) at 0.7 K/ps, under 0.3 GPa, and another, PET-MAD, annealed them. VASP, in r²SCAN+rVV10 without spin, then relaxed each glass's atoms and volume at 0 K. The melts were cooled under a load, which was chosen to bring six trial glasses near their measured densities. So fast a quench leaves more disorder than a real glass has, and the composition may really crystallise or unmix.", "cell": "Number 3 of 6. One cell's values scatter about the glass's.", "atoms_in_the_cell": {"Se": 13, "Si": 17, "Te": 70}, "structure": {"method": "A learned potential's quench, last relaxed in r²SCAN+rVV10 by our DFT code.", "cubic_cell_side_angstrom": 15.212, "positions_angstrom": {"Se": [[14.93, 7.41, 4.75], [9.48, 15.12, 10.25], [1.63, 8.7, 13.96], [11.35, 13.38, 7.33], [15.06, 9.08, 1.74], [14.63, 11.88, 14.56], [4.17, 13.74, 14.89], [2.44, 6.3, 7.11], [7.08, 14.45, 13.12], [13.85, 6.44, 8.24], [0.53, 7.88, 10.39], [13.18, 8.69, 13.63], [5.09, 12.75, 10.61]], "Si": [[2.55, 4.1, 7.81], [14.92, 9.67, 14.74], [8.8, 0.52, 12.37], [2.84, 12.81, 10.04], [1.56, 6.06, 5.0], [5.29, 14.76, 11.7], [10.78, 10.7, 10.12], [11.66, 0.58, 10.53], [9.22, 12.52, 7.11], [13.85, 8.54, 9.26], [5.93, 2.95, 11.98], [1.63, 9.37, 11.74], [3.69, 0.11, 13.34], [12.89, 9.58, 2.24], [13.19, 6.71, 6.09], [12.3, 12.11, 9.0], [12.65, 6.91, 14.95]], "Te": [[1.21, 11.84, 11.74], [8.55, 10.91, 8.94], [1.14, 3.69, 4.19], [1.89, 15.14, 9.9], [9.3, 9.72, 13.79], [2.79, 12.16, 7.63], [12.15, 11.55, 0.62], [14.26, 10.76, 8.11], [3.05, 6.99, 3.18], [14.51, 5.35, 0.47], [11.3, 8.36, 5.72], [6.04, 10.92, 1.58], [3.87, 0.44, 6.98], [9.64, 4.68, 5.45], [8.34, 1.09, 5.8], [2.8, 10.01, 4.28], [8.44, 3.04, 12.39], [8.86, 6.58, 8.49], [7.99, 7.58, 3.42], [8.76, 3.26, 7.6], [3.93, 8.69, 11.04], [12.38, 0.68, 4.66], [4.56, 3.09, 6.65], [7.99, 0.79, 1.3], [4.77, 10.14, 7.62], [13.12, 4.69, 11.59], [5.5, 13.94, 3.61], [11.91, 13.58, 2.77], [3.2, 10.63, 1.63], [7.42, 6.39, 12.75], [13.88, 0.93, 0.51], [10.51, 15.11, 14.11], [14.78, 2.76, 9.83], [3.04, 14.86, 4.43], [13.15, 13.72, 10.81], [3.08, 4.23, 2.22], [12.23, 2.13, 8.66], [8.73, 3.43, 0.9], [4.47, 2.42, 13.98], [5.64, 1.44, 2.66], [1.28, 0.29, 12.61], [7.35, 14.22, 7.25], [11.55, 8.33, 10.28], [9.11, 11.63, 0.92], [11.09, 5.56, 13.56], [4.83, 9.75, 13.48], [1.4, 1.21, 0.89], [8.88, 11.23, 4.95], [6.58, 8.2, 1.16], [7.88, 8.07, 10.64], [12.9, 10.36, 4.64], [6.26, 6.92, 7.47], [0.23, 5.05, 13.15], [6.33, 4.27, 1.9], [5.13, 5.28, 11.46], [12.96, 2.47, 2.52], [14.81, 14.71, 5.3], [11.42, 7.56, 1.86], [5.51, 10.6, 4.99], [10.77, 11.74, 12.43], [2.08, 13.7, 1.35], [6.47, 5.8, 4.95], [12.47, 4.35, 5.51], [7.08, 10.98, 12.62], [2.46, 4.05, 10.29], [14.83, 12.88, 3.2], [0.45, 2.81, 7.1], [5.68, 1.37, 10.04], [12.03, 1.87, 12.69], [8.98, 13.52, 3.28]]}}, "density": {"method": "The volume that VASP's r²SCAN+rVV10 gave after the learned potential's quench.", "known_error": "It was about 4% under the measured density in 32 chalcogenide glasses and films.", "g_per_cm3": 4.92}, "thermal_conductivity": {"method": "Calculated by the harmonic theory of Allen and Feldman, in r²SCAN+rVV10 without spin, by our plane-wave PAW DFT code. That relaxed the cell's atoms again at its volume, to 0.003 eV/Å, and found its force constants by perturbation theory, at 300 eV and Γ. They were interpolated to 4×4×4 wavevectors. The long-ranged forces of the Born charges are left out in this cell, where the filled and empty levels at that k-point, which may be a defect's, lie within 0.5 eV, and the levels there are smeared by 0.05 eV. A mode's diffusivity sums its couplings to the others by the heat flux, and we gave that sum's delta function a Gaussian's standard deviation of 0.3 meV, which is four spacings of the lower half of the modes. The modes have Bose–Einstein statistics, and the structure is frozen at every temperature. Anharmonicity, the long free paths of sound waves, any electrons' heat and a film's interfaces are left out.", "known_error": "It usually reads low, and it failed its check on changes. For about 35 chalcogenide glasses and films at room temperature, it gave a median of about 0.75 of the measured value, and 0.6 to 1.15 for eight in ten. Most bulk selenides read about 0.7, as did Ge₂Sb₂Te₅, the best-measured film, while one laboratory's films and two Te-rich glasses mostly read high. It followed the changes among bulk Ge–Ga–Se glasses, but among like tellurides it did worse than assuming none. Other temperatures are unchecked, and many such glasses soften or crystallise below 600 K.", "cautions": ["Some of these results are doubtful; see the notes after them."], "at_300_k_w_per_m_k": 0.127, "along_x_y_and_z_at_300_k_w_per_m_k": [0.149, 0.117, 0.115], "by_temperature_w_per_m_k": {"100 K": 0.12, "150 K": 0.124, "200 K": 0.126, "250 K": 0.127, "300 K": 0.127, "400 K": 0.128, "500 K": 0.128, "600 K": 0.128}, "notes_on_the_results": {"cautions": ["In this cell, some interpolated modes away from Γ are imaginary, and are left out."]}}, "run_times": ["r²SCAN+rVV10 relaxation, perturbation theory and Allen–Feldman sums in our DFT code (100 atoms): 2,469 s on 16 vCPUs (AMD EPYC)."]}